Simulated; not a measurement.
{"formula": "MnCr2S4", "space_group": "Fd-3m", "property": "relaxed structure and ground state", "method": {"name": "PBE", "program": "dft", "in_general": "The crystal is relaxed with density functional theory in a plane-wave PAW code, using PBE, a GGA functional, with spin. DFT starts from a learned potential's guess (PET-MAD or PET-OMat) where that lies near the starting structure, and from the starting structure too where the guess goes far. A few collinear magnetic orders are tried wherever a moment survives, and the relaxation keeps the starting symmetry unless such an order lowers it. All this is at 0 K, for perfectly ordered crystals, without zero-point energy, spin–orbit coupling, a Hubbard U or long-range dispersion forces."}, "caution": "Some of these results are doubtful; see the notes after them.", "structure": {"origin_choice": 2, "cell": {"a": 10.043}, "sites": [["Mn", "8a", 0.125, 0.125, 0.125], ["Cr", "16d", 0.5, 0.5, 0.5], ["S", "32e", 0.2612, 0.2612, 0.2612]], "relaxed_in": "PBE", "starting_structure": "a measured one from the Crystallography Open Database", "before_relaxation": {"space_group": "Fd-3m", "origin_choice": 2, "cell": {"a": 10.11}, "sites": [["Mn", "8a", 0.125, 0.125, 0.125], ["Cr", "16d", 0.5, 0.5, 0.5], ["S", "32e", 0.2613, 0.2613, 0.2613]]}}, "values": {"volume_Å3_per_atom": 18.09, "density_g_per_cm3": 3.77, "formation_energy_eV_per_atom": -0.718, "band_gap_eV": 0.35, "least_direct_gap_eV": 0.35, "magnetic_order": "ferrimagnetic", "net_spin_moment_μB_per_formula_unit": 1.0, "largest_atomic_spin_moment_μB": 3.86}, "measured": ["Measured at an unlisted temperature: a = 10.110 Å (Raccah et al., Journal of Applied Physics, 1966; COD 9012044). The relaxed volume is 2.0% smaller. In the measured cell, the relaxed fractional coordinates put every atom within 0.01 Å of its measured place."], "notes_on_the_results": {"notes": ["Relaxed MnCr₂S₄: space group Fd-3m, 14 atoms in the primitive cell, 18.09 Å³ per atom, 3.77 g/cm³", "Neighbours: Mn has 4 S at 2.37 Å [MnS₄ tetrahedron]. Cr has 6 S at 2.40 Å [CrS₆ octahedron, angles 85 to 95°]. S has 1 Mn at 2.37 Å and 3 Cr at 2.40 Å. The shortest Cr–Cr distance is 3.55 Å.", "Formation energy: −0.718 eV per atom, from α-Mn (space group I-43m, taken as ferrimagnetic, unlike the real metal), antiferromagnetic bcc Cr (space group Im-3m) and orthorhombic S₈ (space group Fddd).", "Magnetism: ferrimagnetic, with a net moment of 1.00 μB per formula unit (μ₀M = 0.092 T). Spins are parallel out to 3.55 Å, and opposed in all of the Cr–Mn pairs at 4.16 Å and in none of the Mn–Mn pairs at 4.35 Å. The moments within atomic spheres, whose radii are about 0.4 of each atom's shortest bond and so grow with it, are Mn −3.86, Cr 2.54, S −0.07 μB.", "This is the lowest state found from nine collinear starts. On the structure relaxed from parallel spins, rougher runs with fewer k-points give the states these energies in meV per Mn or Cr atom, by the share of pairs that are opposed: this order (none of Cr–Cr at 3.58 Å, all of Cr–Mn at 4.20 Å and none of Mn–Mn at 4.38 Å), −31; none of Cr–Cr at 3.58 Å, half of Cr–Mn at 4.20 Å and all of Mn–Mn at 4.38 Å, −28; half of Cr–Cr at 3.58 Å, half of Cr–Mn at 4.20 Å and all of Mn–Mn at 4.38 Å, −18.2; parallel, 0. With each relaxed and with the full k-points, this state lies 38 meV per Mn or Cr atom below parallel spins. The list leaves out further states, from −18.1 up.", "By our own fit to the orders' energies, the couplings compete. So a non-collinear order, which this search leaves out, may be lower.", "Band gap (PBE): 0.35 eV, direct, at Γ. Both edges belong to the minority spin."], "on_the_method": {"caveats": ["By our own fit to the orders' energies, the couplings compete. So a non-collinear order, which this search leaves out, may be lower."]}}, "run_times": {"this_calculation": ["PBE single point, 11 runs (14 atoms, spin-polarised): from 6 s (4×4×4 k-mesh) to 12 s (4×4×4 k-mesh, light settings) on 4 vCPUs (AMD EPYC), summing to 87 s.", "PBE single point (28 atoms, 32 k-points, spin-polarised, light settings): 9 s on 16 vCPUs (AMD EPYC).", "PBE relaxation, 2 runs (14 atoms, 4×4×4 k-mesh, spin-polarised, 5 steps): 8 s each on 4 vCPUs (AMD EPYC).", "PBE single point with band energies, 3 runs (14 atoms, 6×6×6 k-mesh, spin-polarised): from 7 s (bands at 2 k-points) to 12 s (bands at 32 k-points) on 4 vCPUs (AMD EPYC), summing to 26 s.", "Together these used 11 vCPU-minutes."]}}